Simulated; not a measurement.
{"formula": "CaPbGeO5", "space_group": "C2/c", "property": "relaxed structure and formation energy", "method": {"name": "r²SCAN", "program": "dft", "known_error": "On oxides and halides in our tests, it missed measured formation enthalpies by 0.07 eV per atom and volumes by 1% on average. Its competing phases and elements may have used any of our builds. Put on one zero, their energies agreed within 0.13 meV per atom in nine of ten, but about one magnetic run in fifty ended in another state."}, "notes": ["A learned potential took the relaxation's first steps, and DFT finished it. No distortion of lower symmetry was looked for, except any that an order of spins or orbitals brings, so the crystal may be unstable against one.", "The values with spin–orbit coupling rest on a further run, with no atom moved. All the others leave it out. In our tests on four compounds of Pb, formation energies lay 0.12 eV per atom below measured enthalpies on average without the coupling, and 0.03 below with it.", "The hull is built from a list of measured and predicted phases of these elements, in the same method. Most of those were relaxed by a learned potential and then loosely by DFT, which in a few left the potential's cell as it was.", "Without spin–orbit coupling, which lowers free atoms of Tl, Pb, Bi and Po, the cohesive energy is too high.", "A label such as O1 counts that element's sites, in the structure's order.", "The formation energy is relative to fcc Ca, fcc Pb, diamond Ge and O₂ molecules.", "Our list of phases has no other structure of this formula, so none was compared.", "The gap in r²SCAN is typically 20 to 30% too narrow, by our tests."], "values": {"formation_energy_eV_per_atom": -1.943, "energy_above_hull_meV_per_atom": 3, "cohesive_energy_eV_per_atom": 4.82, "band_gap_eV": 2.04, "gap_is_direct": false, "least_direct_gap_eV": 2.15, "density_g_per_cm3": 6.08, "volume_Å3_per_atom": 13.64, "magnetic_order": "none", "formation_energy_with_spin_orbit_eV_per_atom": -1.911, "band_gap_with_spin_orbit_eV": 2.05, "least_direct_gap_with_spin_orbit_eV": 2.16, "dimensions_of_bonding": 3, "is_polar": false, "nearest_neighbours_Å": {"Ge–O": 1.76, "Pb–O": 2.06, "Ca–O": 2.26}, "neighbours": {"Ca": "9 O (5 at 2.26 to 2.46 and 4 at 2.85 to 3.18 Å) and 1 Ge at 3.17 Å", "Pb": "6 O (2 at 2.06, 2 at 2.21 and 2 at 2.22 Å) [PbO₆ octahedron, angles 82 to 98°]", "Ge": "4 O at 1.76 Å [GeO₄ tetrahedron, angles 101 to 115°]", "O1": "2 Pb at 2.06 Å and 1 Ca at 2.26 Å", "O2": "1 Ge at 1.76 Å, 1 Pb at 2.22 Å and 2 Ca at 2.44 and 2.85 Å", "O3": "1 Ge at 1.76 Å, 1 Pb at 2.21 Å and 2 Ca at 2.46 and 3.18 Å"}, "shortest_distances_of_other_pairs_Å": {"Pb–Ge": 3.5, "Ca–Pb": 3.54, "Pb–Pb": 3.69}, "lowest_mixture_of_other_formulas": [{"formula": "CaGeO3", "space_group": "I4_1/a", "share_of_atoms": 0.625, "formation_energy_eV_per_atom": -2.536, "structure_is_from": "the Materials Project"}, {"formula": "PbO2", "space_group": "P4_2/mnm", "share_of_atoms": 0.375, "formation_energy_eV_per_atom": -0.964, "structure_is_from": "the Materials Project"}], "energy_above_that_mixture_meV_per_atom": 3}, "structure": {"cell": {"a": 6.892, "b": 9.325, "c": 7.376, "beta": 112.95}, "sites": [["Ca", "4e", 0, 0.3401, 0.25], ["Pb", "4a", 0, 0, 0], ["Ge", "4e", 0, 0.6804, 0.25], ["O", "4e", 0, 0.0977, 0.25], ["O", "8f", 0.1241, 0.2127, 0.63], ["O", "8f", 0.168, 0.4401, 0.9258]], "relaxed_in": "r²SCAN", "before_relaxation": {"source": "a calculated one from the Alexandria database", "space_group": "C2/c", "cell": {"a": 6.996, "b": 9.426, "c": 7.508, "beta": 113.1}, "sites": [["Ca", "4e", 0, 0.3397, 0.25], ["Pb", "4a", 0, 0, 0], ["Ge", "4e", 0, 0.6804, 0.25], ["O", "4e", 0, 0.0983, 0.25], ["O", "8f", 0.1239, 0.2133, 0.63], ["O", "8f", 0.1672, 0.4418, 0.9236]]}}, "notes_on_the_results": {"notes": ["Through its 9 O, Ca shares edges with 4 Ca, 4 Pb and 3 Ge, and corners with 2 Pb and 2 Ge. Through its 6 O, Pb shares edges with 4 Ca, and corners with 2 Ca, 2 Pb (Pb–O–Pb 127°) and 4 Ge. Through its 4 O, Ge shares edges with 3 Ca, and corners with 2 Ca and 4 Pb.", "No moments survive from a start with parallel spins.", "The band gap is indirect, from the zone-boundary point k = (0.5, 0.5, 0) to Γ. The least direct gap lies at Γ. Here k is in the reciprocal axes of the conventional cell."]}, "run_times": {"relaxation_and_ground_state": ["The learned potential PET-MAD, first guess at the structure, which DFT may not use (16 atoms): 8 s on 4 vCPUs (AMD EPYC).", "r²SCAN single point, 2 runs (16 atoms): 5 s (30 k-points) and 9 s (45 k-points, spin-polarised) on 4 vCPUs (AMD EPYC).", "r²SCAN single point (16 atoms, 175 k-points): 5 s on 16 vCPUs (AMD EPYC).", "r²SCAN relaxation (16 atoms, 45 k-points, 6 steps): 11 s on 16 vCPUs (Intel Xeon).", "r²SCAN single point with band energies (16 atoms, 45 k-points, bands at 119 k-points): 9 s on 16 vCPUs (Intel Xeon).", "r²SCAN single point with band energies, 2 runs (16 atoms, 45 k-points): 7 s (bands at 17 k-points) and 8 s (bands at 30 k-points) on 4 vCPUs (AMD EPYC).", "r²SCAN+SOC single point with band energies (16 atoms, 30 k-points, bands at 12 k-points): 11 s on 16 vCPUs (Intel Xeon).", "Together these used 12 vCPU-minutes."]}}